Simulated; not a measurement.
{"formula": "Ag4P2S7", "space_group": "C2/c", "property": "point defect", "of": {"defect": "V on Ag's site", "site": ["Ag", "8f", 0.2421, 0.2084, 0.662]}, "method": {"name": "r²SCAN supercell at one k-point, searched from several starting structures in PBEsol, corrected for its size, and set against HSE06's band edges", "program": "VASP 6.6.1, with our DFT code for the band edges and the permittivity, and pydefect 0.10.1 for the correction", "known_error": "Twenty-nine levels of Ti to Cu, nearly all in tetrahedral semiconductors, were 0.2 eV from measured ones on average, but both in gaps of over 3.5 eV were 0.8 too high; formation energies were 0.5 eV off for Schottky and Frenkel pairs, nearly all in halides, and a like calculation of neutral oxygen vacancies was 0.8 eV off."}, "notes": ["Only the nearest neighbours are listed, so longer bonds may be left out.", "The remaining notes are on the crystal's structure and ground state.", "r²SCAN puts Cu's and Ag's filled d levels too high, so such a compound's gap is typically 0.6 to 1.1 eV too narrow, and can close."], "caution": "Some of these results are doubtful; see the notes after them.", "values": {"stable_charges": null, "transition_levels": null, "formation_energy_with_fermi_level_at_valence_band_top_eV": null, "formation_energy_with_fermi_level_in_mid_gap_eV": null}, "structure": {"cell": {"a": 10.881, "b": 6.547, "c": 16.333, "beta": 106.73}, "sites": [["Ag", "8f", 0.0394, 0.2153, 0.0538], ["Ag", "8f", 0.2421, 0.2084, 0.662], ["P", "8f", 0.1088, 0.1779, 0.8567], ["S", "4e", 0, -0.0024, 0.25], ["S", "8f", 0.0047, 0.3654, 0.5993], ["S", "8f", 0.1731, 0.064, 0.4359], ["S", "8f", 0.2439, 0.1786, 0.1766]], "relaxed_in": "r²SCAN", "starting_structure": "a measured one from the Crystallography Open Database"}, "ground_state": {"method": "r²SCAN", "program": "our DFT code", "energy_above_hull_meV_per_atom": 0, "magnetic_order": "none"}, "notes_on_the_results": {"notes": ["Charges from +4 to −4 were calculated, in a supercell of 78 atoms whose images lie 10.9 Å apart. There, at one mean-value k-point, away from Γ, VASP relaxed 58 defect structures with PBEsol, and then, with r²SCAN, the best at each charge that the defect held. A relaxation stops, often at its first step in the second functional, once it is predicted to gain under 4 meV more in the first or 8 meV in the second, and that gain is counted. One that runs out of steps may have up to 50 meV left. The size correction (after Kumagai and Oba) uses a static permittivity of 8.6 to 11.7 by axis. Of two sites it is on the one that is lowest at a charge of +4, by 0.16 eV in PBEsol. Its other charges were started only there, and on another site its levels may differ.", "The band edges are HSE06's, by our DFT code, 2.9 eV apart. Aligned by the mean electrostatic potential, HSE06's valence-band top lies 0.48 eV below r²SCAN's, and its conduction-band bottom 0.23 eV above r²SCAN's, whose gap is 2.19 eV with the supercell's settings. Unless it is said below, a deep level stays put while those edges move, so its depth changes by that edge's shift.", "The defect's levels aren't settled, since at a charge of +3 a run didn't finish or didn't settle, and at a charge of −4 the whole cell rearranged. Started from the same rearrangement, the perfect supercell gains nothing that matters in PBEsol, so the rearrangement is the defect's own, and reaches too far for this cell.", "The study goes on without counting those runs of the defect, so none of the numbers below is settled. That leaves no calculated state at a charge of +3, though one there may be stable. It may lie far lower, so any formation energy below may be far too high, and any charge beyond those that were calculated is a guess. As the Fermi level rises through the gap, the defect's charge goes from +2 to +1, then −1, then −3. (+2/+1) lies 0.45 eV above the valence-band top and 2.45 eV below the conduction-band bottom. (+1/−1) lies 1.69 eV above the valence-band top and 1.22 eV below the conduction-band bottom. It takes more than one electron at once, but there the charge 0 lies 0.04 eV higher, so near that a negative U isn't shown. (−1/−3) lies 2.11 eV above the valence-band top and 0.79 eV below the conduction-band bottom. It takes more than one electron at once (negative U), and there the charge −2 lies 0.14 eV higher.", "At a charge of +2, with two unpaired electrons and 87% of the atoms' spin on one V, it has 5 S at 2.35 to 2.59 Å, where Ag had 4 S at 2.54 to 2.70 Å, and lies 0.7 Å off the site. At a charge of +1, with three unpaired electrons and 93% of the atoms' spin on one V, it has 5 S at 2.47 to 2.62 Å, where Ag had 4 S at 2.54 to 2.70 Å, and lies 0.6 Å off the site. At a charge of −1, with three unpaired electrons and 93% of the atoms' spin on one V, it has 5 S at 2.41 to 2.56 Å, where Ag had 4 S at 2.54 to 2.70 Å, and lies 0.3 Å off the site, and one Ag atom has moved 1.7 Å off its site. At a charge of −3, with three unpaired electrons and 92% of the atoms' spin on one V, it has 5 S at 2.40 to 2.54 Å, where Ag had 4 S at 2.54 to 2.70 Å, and lies 0.5 Å off the site, and one Ag atom has moved 1.7 Å off its site.", "Formation energy, not settled: 2.41 eV with the Fermi level in mid-gap (0.50 eV at the valence-band top and −0.15 eV at the conduction-band bottom), under the conditions of growth that favour the defect most, with chemical potentials, counted from the elements at 0 K, of −3.15 eV for V and −0.32 eV for Ag, in equilibrium with solid Ag₃PS₄ from the Materials Project and solid AgVP₂S₆ from the Materials Project. Where the energy is below zero, the defect would form until it had moved the Fermi level.", "At a charge of −1 the defect can capture a hole from the valence-band top, which frees 1.65 eV. Its luminescence isn't settled, since its levels aren't, so these numbers are only for information. The atoms then rearrange, by 25.0 amu^½ Å in mass-weighted distance, and give 0.72 eV to phonons, so the emission peaks at 0.93 eV. Of that relaxation, 0.07 eV is the correction for the cell's size, mostly for the ions' polarisation beyond it. The motion and its forces are only those within the cell. An atom moves by 1.5 Å or more, so that distance is too long if a like site lies nearer. By the forces that set off that motion, the phonons' mean energy is 18 meV, and so the Huang–Rhys factor is 41. That makes the band 0.27 eV wide at half its height in the cold, and 0.46 eV at 300 K. The two states' parabolas cross 0.30 eV up, which is the classical barrier to capture without light. Any error in HSE06's gap passes into these energies. This capture is at the level (0/−1), 1.65 eV above the valence-band top and 1.25 eV below the conduction-band bottom. That isn't among the levels above, since the state at a charge of 0 misses being stable by 0.04 eV where it comes nearest. In that state, with two unpaired electrons and 78% of the atoms' spin on one V, it has 5 S at 2.45 to 2.59 Å, where Ag had 4 S at 2.54 to 2.70 Å, and lies 0.7 Å off the site.", "At a charge of +3 and −4 at least one starting structure didn't settle, or rearranged the whole cell, and is left out. Where V has a partly filled d or f shell, its levels are less sure, since r²SCAN misplaces such a shell.", "These further numbers aren't settled. Another state at a charge of −4 isn't counted, since the whole cell rearranged. If it is counted, then by r²SCAN's own states, at +4, +2, +1, 0, −1, −2, −3 and −4, the uncounted state at a charge of −4 misses being stable by 1.16 eV."]}, "run_times": {"this_property": ["Our DFT code, r²SCAN single point (26 atoms, 15 k-points): 15 s on 4 vCPUs (AMD EPYC).", "Our DFT code, HSE06 single point with band energies (26 atoms, 15 k-points, bands at 2 k-points): 4.5 min on 16 vCPUs (AMD EPYC).", "Our DFT code, r²SCAN single point with band energies (26 atoms, 36 k-points, bands at 4 k-points): 11 s on 16 vCPUs (AMD EPYC).", "Our DFT code, r²SCAN DFPT Γ-point phonons, permittivity and Born charges with their ground state (26 atoms, 32 k-points, further k-points of its own for the field's response): 2.5 min on 16 vCPUs (AMD EPYC).", "pydefect, finite-size charge corrections, 64 runs: 2 to 4 s each on 4 vCPUs, summing to 2.8 min.", "Its runs, timed or not, include those on the perfect crystal, and any on an element, but not those behind its hull of competing phases."]}}